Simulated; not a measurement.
{"formula": "Ti2PdCuGa2", "space_group": "P-6m2", "property": "plasma frequency and Fermi velocity", "method": {"name": "r²SCAN", "program": "The DFT code and BoltzTraP2 26.3.1", "known_error": "In our tests on 28 metals, its plasma frequencies missed the measured ones by 13% in the median and were mostly too high, most of all in the magnets Fe and FeSn, at 1.7 and 2.6 times the measured."}, "notes": ["BoltzTraP2 interpolated the bands from 189 irreducible k-points. The sums over the Fermi surface are at 300 K, without spin–orbit coupling. The plasma frequency is Drude's, unscreened. All electrons are taken to have one mean free path λ, which isn't calculated. Correlations that make electrons heavier are left out.", "These are the figures of the magnetic order that is given, and can change much with that order.", "The remaining notes are on the crystal's structure and ground state.", "r²SCAN can give a metal moments that are too large, or that the real one lacks, and can choose the wrong order."], "caution": "The crystal's structure or ground state is in some doubt; see the notes after the results.", "structure": {"cell": {"a": 4.276, "c": 5.657}, "sites": [["Ti", "2g", 0, 0, 0.2483], ["Pd", "1c", "1/3", "2/3", 0], ["Cu", "1f", "2/3", "1/3", 0.5], ["Ga", "1d", "1/3", "2/3", 0.5], ["Ga", "1e", "2/3", "1/3", 0]], "relaxed_in": "r²SCAN", "starting_structure": "a calculated one from the Open Quantum Materials Database"}, "values": {"plasma_frequency_eV": 3.68, "rms_fermi_velocity_1e5_m_per_s": 4.38, "resistivity_times_mean_free_path_1e-16_ohm_m2": 16.8, "lowest_plasma_frequency_eV": 2.81, "highest_plasma_frequency_eV": 4.98, "resistivity_times_mean_free_path_along_best_axis_1e-16_ohm_m2": 9.92, "resistivity_times_mean_free_path_along_worst_axis_1e-16_ohm_m2": 25.7, "spin_polarisation_of_current_percent": -43}, "ground_state": {"method": "r²SCAN", "program": "dft", "energy_above_hull_meV_per_atom": 16, "magnetic_order": "ferromagnetic", "kind_of_order_is_decided_in_this_method": false}, "notes_on_the_results": {"notes": ["The plasma frequency is 2.81 eV in the ab plane and 4.98 along c, with a root mean square of 3.68.", "The resistivity times λ is 25.7 × 10⁻¹⁶ Ω m² in the ab plane and 9.92 along c, with a harmonic mean of 16.8.", "The mean plasma frequency is 1.96 eV for the majority spin and 3.12 eV for the minority spin, which add in squares. In these sums the two spins have 0.20 and 0.21 states per eV and atom, with root-mean-square velocities of 3.35 and 5.17 × 10⁵ m/s. With one relaxation time, the current's spin polarisation is 43%, in favour of the minority spin.", "The remaining notes are on the crystal's structure and ground state.", "The magnetic order is undecided, since the lowest states are too close to rank with confidence."]}, "run_times": {"this_property": ["r²SCAN single point with band energies, 3 runs (6 atoms, 12×12×12 k-mesh, spin-polarised): from 16 s (bands at 80 k-points) to 27 s (bands at 320 k-points) on 16 vCPUs (AMD EPYC), summing to 62 s.", "BoltzTraP2, band interpolation and Boltzmann transport, 2 runs (6 atoms): 8 s (14 bands, 80 irreducible k-points) and 10 s (15 bands, 189 irreducible k-points) on 4 vCPUs (AMD EPYC).", "Together these used 18 vCPU-minutes."]}}